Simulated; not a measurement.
{"formula": "Sr2CrTaO6", "space_group": "I4/m", "property": "infrared spectrum", "method": {"name": "r²SCAN+U (U = 1 eV on Cr), from the harmonic vibrations at Γ and the Born charges, with those charges from Berry phases, and with the electronic permittivity in HSE06", "program": "dft", "known_error": "In our tests of r²SCAN on 200 measured infrared and Raman lines of 41 crystals, half of the frequencies were within 1.6% and nine in ten within 7%, soft ones worst, but no intensity was compared with a measurement; none of those tests was on a magnet."}, "notes": ["In our tests HSE06's electronic permittivity was 5% below the measured one in MnO, and 7 to 25% below PBEsol+U's in four oxides.", "By symmetry, the optical modes are 3Ag + 3Bg + 3Eg, seen in Raman spectra alone; 4Au + 5Eu, seen in infrared spectra alone; and Bu, seen in neither.", "Only a few kinds of bond are examined in naming a mode's motion, so it may also stretch others.", "The lines are at their harmonic, transverse frequencies. Stability away from Γ wasn't calculated. Intensities are areas, averaged over directions and for a mole of the formula as it's written. A relative one has the largest as 100, and is null where symmetry forbids the line. Brackets give the direction of the field that is absorbed. Only the main shares of the kinetic energy are given.", "The values leave out spin–orbit coupling.", "The remaining notes are on the crystal's structure and ground state.", "In our tests on oxides, the gap in r²SCAN with a U missed measured ones by 0.5 eV on average, and was about as often too wide as too narrow.", "r²SCAN+U can choose the wrong magnetic order, or give one to a crystal that really has none."], "structure": {"cell": {"a": 5.565, "c": 7.926}, "sites": [["Sr", "4d", 0, 0.5, 0.25], ["Cr", "2a", 0, 0, 0], ["Ta", "2b", 0, 0, 0.5], ["O", "4e", 0, 0, 0.2503], ["O", "8h", 0.2222, 0.2785, 0]], "relaxed_in": "r²SCAN+U (U = 1 eV on Cr)", "starting_structure": "a calculated one from the Open Quantum Materials Database"}, "values": {"infrared_active_lines": 9, "strongest_line_cm-1": 584, "its_intensity_km_per_mol": 3357, "total_intensity_km_per_mol": 12033, "highest_polar_longitudinal_frequency_cm-1": 781, "lines": [{"frequency_cm-1": 34, "symmetry": "Eg", "relative_intensity": null, "raman_active": true, "kinetic_energy": "O 98%"}, {"frequency_cm-1": 136, "symmetry": "Eu (⊥ c)", "relative_intensity": 17, "raman_active": false, "kinetic_energy": "Sr 65%, Ta 17%"}, {"frequency_cm-1": 137, "symmetry": "Eg", "relative_intensity": null, "raman_active": true, "kinetic_energy": "Sr 97%"}, {"frequency_cm-1": 141, "symmetry": "Ag", "relative_intensity": null, "raman_active": true, "kinetic_energy": "O 100%"}, {"frequency_cm-1": 143, "symmetry": "Bg", "relative_intensity": null, "raman_active": true, "kinetic_energy": "Sr 100%"}, {"frequency_cm-1": 149, "symmetry": "Au (∥ c)", "relative_intensity": 7, "raman_active": false, "kinetic_energy": "Sr 65%, Ta 20%"}, {"frequency_cm-1": 276, "symmetry": "Eu (⊥ c)", "relative_intensity": 65, "raman_active": false, "kinetic_energy": "O 66%, Ta 31%"}, {"frequency_cm-1": 281, "symmetry": "Eu (⊥ c)", "relative_intensity": 15, "raman_active": false, "kinetic_energy": "O 86%"}, {"frequency_cm-1": 285, "symmetry": "Au (∥ c)", "relative_intensity": 40, "raman_active": false, "kinetic_energy": "O 53%, Ta 41%"}, {"frequency_cm-1": 297, "symmetry": "Bu", "relative_intensity": null, "raman_active": false, "kinetic_energy": "O 100%"}, {"frequency_cm-1": 368, "symmetry": "Au (∥ c)", "relative_intensity": 24, "raman_active": false, "kinetic_energy": "Cr 78%, O 19%"}, {"frequency_cm-1": 368, "symmetry": "Eu (⊥ c)", "relative_intensity": 42, "raman_active": false, "kinetic_energy": "Cr 79%, O 17%"}, {"frequency_cm-1": 430, "symmetry": "Bg", "relative_intensity": null, "raman_active": true, "kinetic_energy": "O 100%"}, {"frequency_cm-1": 431, "symmetry": "Eg", "relative_intensity": null, "raman_active": true, "kinetic_energy": "O 100%"}, {"frequency_cm-1": 584, "symmetry": "Eu (⊥ c)", "relative_intensity": 100, "raman_active": false, "kinetic_energy": "O 98%", "motion": "stretches Ta–O and Cr–O"}, {"frequency_cm-1": 588, "symmetry": "Au (∥ c)", "relative_intensity": 49, "raman_active": false, "kinetic_energy": "O 98%", "motion": "stretches Ta–O and Cr–O"}, {"frequency_cm-1": 643, "symmetry": "Bg", "relative_intensity": null, "raman_active": true, "kinetic_energy": "O 100%", "motion": "stretches Ta–O and Cr–O"}, {"frequency_cm-1": 643, "symmetry": "Ag", "relative_intensity": null, "raman_active": true, "kinetic_energy": "O 100%", "motion": "stretches Ta–O and Cr–O"}, {"frequency_cm-1": 854, "symmetry": "Ag", "relative_intensity": null, "raman_active": true, "kinetic_energy": "O 100%", "motion": "stretches Ta–O and Cr–O"}]}, "ground_state": {"method": "r²SCAN+U", "program": "dft", "energy_above_hull_meV_per_atom": 0, "magnetic_order": "antiferromagnetic"}, "notes_on_the_results": {"notes": ["The Born charges, as means over directions and each element's atoms, are 2.55 for Sr, 3.87 for Cr, 7.13 for Ta and −2.68 for O. A line's dipole needn't follow from the mean Born charges, since their principal values run from −4.61 to −1.70 for O."]}, "run_times": {"this_property": ["r²SCAN+U finite-difference Γ-point phonons with their ground state (20 atoms, 36 k-points, spin-polarised): 88 s on 16 vCPUs (AMD EPYC).", "r²SCAN+U single point with Berry-phase polarisation, 10 runs (20 atoms, 48 k-points, spin-polarised): 11 to 40 s each on 4 vCPUs, summing to 3.1 min.", "r²SCAN+U single point with Berry-phase polarisation, 4 runs (20 atoms, 48 k-points, spin-polarised): 14 to 16 s each on 16 vCPUs (AMD EPYC), summing to 61 s.", "HSE06 single point (20 atoms, 18 k-points, spin-polarised): 12 s on 16 vCPUs (AMD EPYC).", "HSE06 DFPT permittivity and Born charges with their ground state (20 atoms, 18 k-points, further k-points of its own for the field's response, spin-polarised): 2.0 min on 32 vCPUs (AMD EPYC).", "Together these used 2.0 vCPU-hours."]}}